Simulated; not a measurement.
{"formula": "La3Zn2Ga", "space_group": "P4/mmm", "property": "a calculation that gave no result", "of": {"calculation": "the spins' linear response", "settings": {"transition": "Curie", "functional": "r2SCAN"}}, "method": {"name": "the spins' linear response, for the crystal as relaxed in r²SCAN", "program": "dft"}, "caution": "The crystal's structure or ground state is in some doubt; see the notes after the results.", "structure": {"cell": {"a": 3.737, "c": 11.428}, "sites": [["La", "1a", 0, 0, 0], ["La", "2g", 0, 0, 0.334], ["Zn", "2h", 0.5, 0.5, 0.1632], ["Ga", "1d", 0.5, 0.5, 0.5]], "relaxed_in": "r²SCAN", "starting_structure": "a calculated one from the Alexandria database"}, "ground_state": {"method": "r²SCAN", "program": "dft", "energy_above_hull_meV_per_atom": 32, "magnetic_order": "ferromagnetic", "kind_of_order_is_decided_in_this_method": false}, "notes_on_the_results": {"notes": ["The calculation in r²SCAN gave no ordering temperature. In this calculation the moments die, so there is nothing to couple.", "The remaining notes are on the crystal's structure and ground state.", "The magnetic order is undecided, since a rougher run with opposed spins, which are slight within the atomic spheres, ended near or below parallel spins and wasn't followed up. DFT often gives a metal weak moments that the real one lacks, so this one's may not be real."]}, "run_times": {"this_calculation": ["r²SCAN single point (6 atoms, 100 k-points, spin-polarised, light settings): 8 s on 4 vCPUs (Intel Xeon)."]}}